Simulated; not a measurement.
{"material": "amorphous SiO₂/largely crystalline HfO₂ with an oxide layer of 75% Ho and 25% Ce", "family": "dipole layers between amorphous silica and largely crystalline hafnia", "design": {"dopant": "Ho", "codopant": "Ce", "share": 25}, "added_cations_1e14_per_cm2": {"Ce": 1.81, "Ho": 5.44}, "method": "Learned potentials made this structure. NEP89 quenched the two films, and PET-MAD relaxed them, and then, with every mass set to 25 u, melted the middle of the stack at 5000 K, held it at 3200 K for 4.5 ps, cooled it to 1400 K in 9 ps and then to 100 K, and relaxed it. r²SCAN in our DFT code at 500 eV (PAW, Γ point, dipole correction) then relaxed it for up to 12 steps, towards 0.12 eV/Å. Atoms tagged 0 stayed where the potentials put them, and those tagged 2 moved as one body. The undoped stacks' and crystalline oxides' values were calculated beforehand in our DFT code, with the same PAW files. A threshold shift is the vacuum step of a blank, which is the same stack with a layer of HfO₂, less this stack's. The learned potential is poor for open 4f shells, so it melted Y in place of Ho, and only the DFT relaxation tells the two apart. There Ho is trivalent, with its 4f electrons held in the core, so their levels are left out of the gap.", "check_against_measurements": "This method missed its check: for six elements, differences between mean shifts were 0.32 V off, where 0.25 was allowed and predicting no change gives 0.44. That supports a large change's direction, and not its size. The other quantities are unchecked. No measured shift was compared for Ce. No measured shift was compared for Ho.", "limits": "There is no silicon channel, gate metal or fixed charge, and the layer was put at the interface by hand. The potentials have no explicit long-range electrostatics. PET-MAD's energies favour large dipoles more than r²SCAN's do, so it probably exaggerates differences between layers. The slab's free faces can set its gap. The melt's height is fixed by an assumed volume for each oxide, which the added thickness mostly repeats.", "note": "This is one small glass. Its step scatters from glass to glass by 0.6 to 1.2 V, depending on the layer, so only the mean of many is a prediction. A state's shares are as our DFT code divides it among the atoms, and another division would give other shares.", "caution": "Some of these results are doubtful; see the notes after them.", "zero_of_the_shifts": "The blank only adds HfO₂ to HfO₂, which should shift nothing, yet its vacuum step lies 0.26 ± 0.05 V from that of the stack with no layer, for an unknown cause. So the zero of these shifts is unsure by about that much, and those from the blank were mostly more negative than the measured ones.", "threshold_shift_of_all_cells_V": {"mean": -0.411, "standard_error": 0.067, "cells": 126, "mean_from_the_stack_with_no_layer": -0.133}, "r2SCAN": {"vacuum_step_hafnia_less_silica_eV": -1.984, "slab_gap_eV": 1.088, "highest_filled_state_shares": {"Si": 0.04, "O": 0.95, "Hf": 0.0, "Ho": 0.01, "Ce": 0.0}, "lowest_empty_state_shares": {"Si": 0.0, "O": 0.04, "Hf": 0.0, "Ho": 0.0, "Ce": 0.95}, "threshold_shift_V": -0.418, "largest_force_left_eV_per_angstrom": 0.058, "dopants": {"Ce": {"effective_coordination_number": 5.82, "oxygen_bond_angstrom": 2.302, "share_of_its_oxygens_on_Si": 0.21, "share_of_its_oxygens_on_Hf": 0.79}, "Ho": {"effective_coordination_number": 5.45, "oxygen_bond_angstrom": 2.249, "share_of_its_oxygens_on_Si": 0.52, "share_of_its_oxygens_on_Hf": 0.55}}, "Si_O_Si_bridges": 40, "oxygens_on_one_Si": 16, "O_O_bonds": 0}, "structure_from_the_learned_potentials": {"cell_angstrom": [10.5, 10.5, 29.0], "elements": "Si O O O O O Si Si Si O O Si O O O O Si O Si O O Si Si O O O Si O O Si O O Si Si O Si O Si O O Si Si Si O O O O O Si O O O O O O O O O Si O O O Si O Si O Si O O O Si O Hf Hf Hf O O O O O O O O O O O O Hf Hf Hf O O Hf Hf Hf O Hf Hf O Hf Hf O O O O O Hf O O O Hf Hf O Hf O O O Hf O Hf O O O O O O O O Hf O O O O O O Hf Hf Hf O Hf O O O O Ho O O O O O O O Ho Ce O O Ho Ho O Ce O O Ho Ho O", "tags": "111000101110100101011000000101000111100011001001010100101011011010010101222211222112211111121122212121211122111121112212211112222212212122211122111111111111111111111", "positions_angstrom": [[8.028, 3.173, 10.131], [8.734, 4.58, 9.593], [4.96, 8.118, 11.792], [1.648, 9.165, 5.455], [3.771, 7.743, 5.078], [7.476, 1.032, 5.718], [1.694, 2.246, 12.649], [8.667, 5.42, 8.132], [6.716, 1.249, 15.076], [0.405, 1.334, 12.427], [6.526, 3.556, 10.696], [5.131, 8.196, 5.864], [8.743, 10.304, 12.006], [7.151, 5.95, 8.012], [3.136, 3.356, 7.021], [7.936, 0.21, 15.17], [9.757, 3.975, 6.109], [0.746, 4.858, 18.01], [4.71, 3.02, 6.993], [5.457, 1.016, 10.346], [2.055, 4.281, 9.238], [0.182, 9.459, 6.071], [2.316, 7.725, 5.774], [6.136, 0.165, 7.741], [9.752, 8.157, 5.734], [8.655, 4.036, 7.298], [6.038, 0.501, 6.181], [2.417, 7.578, 12.394], [9.465, 2.635, 5.304], [2.779, 4.232, 10.716], [4.958, 1.707, 6.055], [1.26, 6.576, 5.355], [10.224, 6.617, 5.919], [3.604, 7.255, 11.334], [1.832, 5.135, 15.427], [5.297, 2.661, 10.122], [5.874, 1.128, 13.693], [5.891, 5.716, 7.023], [1.317, 1.88, 8.322], [0.708, 3.971, 6.826], [6.664, 0.46, 9.248], [6.009, 4.167, 15.065], [0.189, 0.71, 8.481], [9.818, 6.382, 7.491], [7.212, 5.155, 14.314], [0.458, 9.828, 7.647], [9.933, 0.17, 5.356], [7.56, 1.847, 9.231], [9.016, 1.282, 6.072], [9.003, 2.471, 11.212], [6.062, 6.858, 5.849], [10.364, 0.471, 10.02], [9.345, 1.273, 7.692], [4.539, 5.926, 7.914], [3.471, 7.686, 9.731], [2.402, 7.455, 7.384], [7.944, 6.429, 11.83], [9.585, 5.311, 5.181], [9.662, 0.966, 11.441], [3.928, 3.106, 10.779], [4.741, 8.423, 7.435], [7.145, 9.594, 9.872], [1.431, 3.559, 15.586], [5.104, 2.772, 8.537], [8.169, 6.258, 13.387], [5.697, 9.625, 5.358], [1.774, 3.389, 7.891], [2.499, 2.856, 16.599], [5.662, 4.224, 6.423], [6.108, 9.905, 20.087], [3.788, 7.325, 8.191], [7.908, 7.786, 13.94], [4.375, 4.545, 23.483], [7.875, 9.797, 23.501], [6.125, 1.88, 22.386], [7.875, 0.765, 22.108], [2.643, 7.724, 20.251], [4.072, 9.83, 14.333], [6.127, 8.503, 23.87], [4.376, 3.292, 21.898], [7.879, 8.547, 21.915], [3.022, 1.32, 12.636], [5.826, 4.734, 19.259], [6.123, 5.692, 23.915], [6.122, 0.446, 23.922], [4.711, 3.576, 14.422], [5.64, 0.82, 16.286], [6.29, 6.247, 17.865], [4.518, 8.521, 19.767], [8.904, 4.709, 15.73], [6.159, 7.363, 20.185], [4.375, 0.764, 22.101], [9.679, 6.158, 18.467], [0.806, 3.497, 19.712], [4.375, 9.799, 23.498], [0.875, 0.766, 22.101], [0.875, 4.546, 23.488], [1.216, 9.158, 16.636], [4.377, 8.544, 21.914], [6.057, 0.807, 18.543], [7.874, 4.545, 23.486], [9.66, 2.138, 20.248], [2.625, 0.449, 23.919], [9.587, 9.904, 19.92], [10.015, 10.129, 17.029], [10.335, 3.405, 15.81], [2.627, 7.135, 22.395], [9.622, 3.253, 23.861], [4.437, 7.171, 18.151], [9.687, 4.733, 19.931], [4.38, 3.444, 19.809], [0.812, 8.67, 19.872], [9.628, 8.505, 23.871], [7.821, 8.767, 19.799], [2.772, 4.622, 19.442], [7.664, 9.985, 18.121], [7.876, 6.02, 22.103], [9.624, 1.883, 22.39], [7.791, 1.971, 18.217], [9.627, 7.136, 22.396], [2.627, 5.694, 23.916], [4.426, 2.162, 18.265], [2.541, 0.165, 16.345], [9.671, 7.383, 20.242], [2.582, 2.112, 20.174], [2.626, 3.253, 23.853], [0.87, 3.293, 21.904], [9.626, 0.448, 23.922], [2.625, 1.882, 22.384], [7.875, 3.293, 21.901], [8.11, 4.86, 17.683], [9.625, 5.693, 23.916], [0.877, 6.018, 22.102], [1.642, 10.037, 18.722], [0.876, 8.544, 21.914], [9.439, 0.865, 18.527], [0.875, 9.8, 23.497], [6.126, 7.136, 22.394], [6.124, 3.251, 23.855], [2.577, 1.265, 18.096], [0.791, 7.577, 18.116], [4.33, 9.981, 18.32], [4.376, 6.018, 22.097], [2.625, 8.506, 23.868], [3.759, 1.603, 14.848], [1.759, 2.726, 14.216], [3.499, 5.602, 11.17], [9.616, 5.668, 13.902], [7.991, 7.372, 18.326], [6.052, 2.122, 20.247], [0.676, 2.045, 18.27], [0.196, 8.558, 15.047], [1.237, 6.906, 14.148], [2.558, 5.905, 17.572], [9.545, 6.441, 16.367], [1.69, 3.623, 11.771], [7.8, 3.592, 19.666], [7.474, 8.542, 11.695], [7.115, 2.904, 15.362], [8.387, 8.762, 15.954], [5.666, 5.057, 16.381], [6.388, 7.862, 16.395], [4.515, 9.003, 16.204], [4.56, 10.308, 12.379], [2.609, 7.69, 16.051]]}, "structure_after_r2SCAN": {"cell_angstrom": [10.5, 10.5, 29.0], "elements": "Si O O O O O Si Si Si O O Si O O O O Si O Si O O Si Si O O O Si O O Si O O Si Si O Si O Si O O Si Si Si O O O O O Si O O O O O O O O O Si O O O Si O Si O Si O O O Si O Hf Hf Hf O O O O O O O O O O O O Hf Hf Hf O O Hf Hf Hf O Hf Hf O Hf Hf O O O O O Hf O O O Hf Hf O Hf O O O Hf O Hf O O O O O O O O Hf O O O O O O Hf Hf Hf O Hf O O O O Ho O O O O O O O Ho Ce O O Ho Ho O Ce O O Ho Ho O", "tags": "111000101110100101011000000101000111100011001001010100101011011010010101222211222112211111121122212121211122111121112212211112222212212122211122111111111111111111111", "positions_angstrom": [[8.047, 3.206, 10.124], [8.766, 4.602, 9.595], [5.013, 8.189, 11.732], [1.648, 9.165, 5.455], [3.771, 7.743, 5.078], [7.476, 1.032, 5.718], [1.689, 2.308, 12.584], [8.667, 5.42, 8.132], [6.776, 1.44, 14.847], [0.405, 1.376, 12.442], [6.552, 3.595, 10.694], [5.131, 8.196, 5.864], [8.758, 10.326, 12.01], [7.151, 5.95, 8.012], [3.136, 3.356, 7.021], [8.018, 0.432, 14.928], [9.757, 3.975, 6.109], [0.865, 5.154, 17.82], [4.71, 3.02, 6.993], [5.502, 1.055, 10.336], [2.078, 4.32, 9.205], [0.182, 9.459, 6.071], [2.316, 7.725, 5.774], [6.136, 0.165, 7.741], [9.752, 8.157, 5.734], [8.655, 4.036, 7.298], [6.038, 0.501, 6.181], [2.47, 7.735, 12.34], [9.465, 2.635, 5.304], [2.795, 4.289, 10.68], [4.958, 1.707, 6.055], [1.26, 6.576, 5.355], [10.224, 6.617, 5.919], [3.644, 7.324, 11.306], [1.942, 5.368, 15.242], [5.322, 2.706, 10.115], [5.891, 1.302, 13.491], [5.891, 5.716, 7.023], [1.317, 1.88, 8.322], [0.708, 3.971, 6.826], [6.703, 0.523, 9.211], [6.111, 4.355, 14.834], [0.189, 0.71, 8.481], [9.818, 6.382, 7.491], [7.336, 5.293, 14.061], [0.458, 9.828, 7.647], [9.933, 0.17, 5.356], [7.573, 1.918, 9.187], [9.016, 1.282, 6.072], [9.0, 2.479, 11.207], [6.062, 6.858, 5.849], [10.386, 0.488, 10.031], [9.345, 1.273, 7.692], [4.539, 5.926, 7.914], [3.489, 7.728, 9.716], [2.402, 7.455, 7.384], [8.055, 6.583, 11.617], [9.585, 5.311, 5.181], [9.675, 0.986, 11.44], [3.963, 3.185, 10.771], [4.741, 8.423, 7.435], [7.257, 9.671, 9.792], [1.544, 3.796, 15.434], [5.104, 2.772, 8.537], [8.294, 6.393, 13.168], [5.697, 9.625, 5.358], [1.774, 3.389, 7.891], [2.634, 3.145, 16.448], [5.662, 4.224, 6.423], [6.224, 10.219, 19.867], [3.788, 7.325, 8.191], [8.023, 7.898, 13.771], [4.491, 4.896, 23.251], [7.991, 10.148, 23.269], [6.241, 2.231, 22.154], [7.991, 1.116, 21.877], [2.753, 8.036, 20.008], [4.168, 10.004, 14.213], [6.243, 8.854, 23.639], [4.492, 3.643, 21.666], [7.995, 8.897, 21.684], [3.024, 1.391, 12.547], [5.946, 5.038, 19.019], [6.239, 6.043, 23.684], [6.238, 0.797, 23.69], [4.785, 3.781, 14.234], [5.73, 1.018, 16.086], [6.431, 6.526, 17.603], [4.637, 8.817, 19.551], [8.996, 4.929, 15.538], [6.284, 7.68, 19.964], [4.491, 1.115, 21.869], [9.788, 6.448, 18.255], [0.912, 3.797, 19.487], [4.491, 10.15, 23.266], [0.991, 1.117, 21.87], [0.991, 4.897, 23.257], [1.324, 9.468, 16.412], [4.494, 8.895, 21.683], [6.177, 1.106, 18.325], [7.99, 4.895, 23.255], [9.759, 2.462, 20.013], [2.741, 0.8, 23.687], [9.698, 10.214, 19.688], [10.106, 10.405, 16.796], [10.442, 3.66, 15.664], [2.743, 7.486, 22.164], [9.738, 3.604, 23.63], [4.572, 7.464, 17.916], [9.793, 5.041, 19.722], [4.518, 3.751, 19.578], [0.914, 8.976, 19.64], [9.744, 8.856, 23.64], [7.935, 9.072, 19.56], [2.912, 4.939, 19.197], [7.767, 10.276, 17.896], [7.992, 6.371, 21.871], [9.74, 2.234, 22.158], [7.906, 2.272, 17.995], [9.743, 7.487, 22.165], [2.743, 6.044, 23.684], [4.563, 2.455, 18.048], [2.657, 0.458, 16.139], [9.78, 7.696, 20.012], [2.7, 2.442, 19.944], [2.742, 3.604, 23.622], [0.987, 3.644, 21.673], [9.742, 0.799, 23.691], [2.741, 2.233, 22.153], [7.991, 3.644, 21.669], [8.236, 5.139, 17.492], [9.741, 6.044, 23.685], [0.993, 6.368, 21.87], [1.729, 10.342, 18.493], [0.992, 8.894, 21.683], [9.559, 1.163, 18.295], [0.991, 10.15, 23.265], [6.242, 7.486, 22.163], [6.24, 3.602, 23.624], [2.706, 1.563, 17.89], [0.876, 7.879, 17.88], [4.41, 10.277, 18.13], [4.493, 6.369, 21.866], [2.741, 8.856, 23.637], [3.858, 1.8, 14.654], [1.836, 2.868, 14.118], [3.476, 5.67, 11.178], [9.744, 5.832, 13.692], [8.116, 7.665, 18.08], [6.179, 2.452, 20.023], [0.788, 2.332, 18.06], [0.295, 8.818, 14.851], [1.259, 7.105, 14.019], [2.662, 6.223, 17.382], [9.682, 6.664, 16.127], [1.671, 3.658, 11.679], [7.919, 3.886, 19.441], [7.456, 8.638, 11.598], [7.183, 3.077, 15.141], [8.524, 9.005, 15.704], [5.84, 5.296, 16.138], [6.5, 8.123, 16.16], [4.63, 9.25, 16.081], [4.546, 10.39, 12.255], [2.699, 7.953, 15.894]]}, "notes_on_the_results": {"known_limit": "Where our DFT code holds a lanthanide's 4f shell in the core, it uses pslibrary's PAW files with an added f projector. That projector was set by agreement with VASP, so a repeat in VASP isn't wholly independent. "}, "run_times": ["melt and quench of 2 cells with the learned potential PET-MAD, 64 runs (165 atoms): 2,097 to 5,542 s each on 4 vCPUs (AMD EPYC, Intel Xeon).", "r²SCAN relaxation in our DFT code, 128 runs (165 atoms): 341 to 6,477 s each on 16 vCPUs (AMD EPYC, Intel Xeon).", "HSE06 single point in our DFT code, 4 runs (165 atoms): 601 to 777 s each on 16 vCPUs (AMD EPYC)."]}